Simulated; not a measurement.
{"formula": "Ba3InRuIrO9", "space_group": "P6_3mc", "property": "a calculation that gave no result", "of": {"calculation": "the phonons' Boltzmann equation", "settings": {"functional": "r2SCAN", "temperature": 300, "grain": 100}}, "method": {"name": "the phonons' Boltzmann equation, for the crystal as relaxed in r²SCAN", "program": "dft"}, "notes": ["The remaining notes are on the crystal's structure and ground state.", "The magnetic orders were compared without spin–orbit coupling, which is strong on Ru, and can change which is lowest.", "r²SCAN can choose the wrong magnetic order, or give one to a crystal that really has none."], "caution": "The crystal's structure or ground state is in some doubt; see the notes after the results.", "structure": {"cell": {"a": 5.83, "c": 14.35}, "sites": [["Ba", "2a", 0, 0, 0], ["Ba", "2b", "1/3", "2/3", 0.1581], ["Ba", "2b", "1/3", "2/3", 0.8347], ["In", "2a", 0, 0, 0.2486], ["Ru", "2b", "1/3", "2/3", 0.4106], ["Ir", "2b", "1/3", "2/3", 0.5851], ["O", "6c", 0.1737, 0.8263, 0.3353], ["O", "6c", 0.1735, 0.8265, 0.6658], ["O", "6c", 0.4892, 0.5108, 0.4965]], "relaxed_in": "r²SCAN", "starting_structure": "a calculated one from the Materials Project"}, "ground_state": {"method": "r²SCAN", "program": "dft", "energy_above_hull_meV_per_atom": 10, "magnetic_order": "antiferromagnetic"}, "notes_on_the_results": {"notes": ["The conductivity isn't settled, since in 2 of the first 2 pairs of displaced supercells the electrons settled with other magnetic moments than the crystal's at rest.", "The remaining notes are on the crystal's structure and ground state.", "The ground state's band edges weren't searched for again with spin–orbit coupling, so its gap with that may be too wide.", "Without a U, the gap in r²SCAN of a compound with moments on an open d shell can be several times too narrow."]}, "run_times": {"this_calculation": ["Drawing of randomly displaced supercells: 2 s on 4 vCPUs (AMD EPYC).", "r²SCAN single point, 4 runs (spin-polarised): from 9.7 min (180 atoms, 12 k-points) to 30 min (300 atoms, 2×2×2 k-mesh) on 16 vCPUs (AMD EPYC), summing to 70 min.", "Together these used 19 vCPU-hours."]}}